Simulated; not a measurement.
{"formula": "Ba2TeSe3", "space_group": "Immm", "property": "electric field gradients and quadrupole couplings", "method": {"name": "r²SCAN+rVV10", "program": "dft", "known_error": "In our tests on 74 crystals, 83 quadrupole couplings of various elements lay typically 10% from the measured ones, and within 25% four times in five, though small ones can be far off."}, "notes": ["The gradients are for atoms at rest. Vzz is the tensor's principal value of largest size. A coupling is the size of eQVzz/h, for the isotope's tabulated quadrupole moment Q (Stone, IAEA, INDC(NDS)-0833, 2021). A site's number counts its element's sites in the structure's order.", "Spin–orbit coupling is left out, which can move the gradients at and beside Te. In our tests it moved some heavy elements' by next to nothing, and Bi's in Bi₂Se₃ by over half."], "caution": "Some of these results are doubtful; see the notes after them.", "structure": {"cell": {"a": 4.34, "b": 5.388, "c": 17.029}, "sites": [["Ba", "4i", 0, 0, 0.3542], ["Te", "2a", 0, 0, 0], ["Se", "2d", 0.5, 0, 0.5], ["Se", "4i", 0, 0, 0.1656]], "relaxed_in": "r²SCAN+rVV10", "starting_structure": "a calculated one from the Alexandria database"}, "values": {"sites": {"Ba": {"Vzz_1e21_V_per_m2": -1.84, "asymmetry": 0.7, "Vzz_axis": "along c (towards a neighbouring Se)", "isotope": "137Ba", "quadrupole_coupling_size_MHz": 10.5, "highest_NQR_line_MHz": 5.67}, "Te": {"Vzz_1e21_V_per_m2": -83.9, "asymmetry": 0.5}, "Se1": {"Vzz_1e21_V_per_m2": 39.5, "asymmetry": 0.04}, "Se2": {"Vzz_1e21_V_per_m2": 20.1, "asymmetry": 0.24}}}, "ground_state": {"method": "r²SCAN+rVV10", "program": "dft", "energy_above_hull_meV_per_atom": 43, "magnetic_order": "none"}, "notes_on_the_results": {"notes": ["At Te, Se1 and Se2, a coarser mesh of k-points may change the gradient by up to a quarter, or by 0.04 × 10²¹ V/m² where it is small."]}, "run_times": {"this_property": ["r²SCAN+rVV10 single point with electric field gradients, 2 runs (6 atoms): 13 s (972 k-points) and 19 s (2,160 k-points) on 16 vCPUs (AMD EPYC)."]}}